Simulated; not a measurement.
{"formula": "Y2MnZnC", "space_group": "P4/mmm", "property": "plasma frequency and Fermi velocity", "method": {"name": "r²SCAN", "program": "The DFT code and BoltzTraP2 26.3.1", "known_error": "In our tests on 28 metals, its plasma frequencies missed the measured ones by 13% in the median and were mostly too high, most of all in the magnets Fe and FeSn, at 1.7 and 2.6 times the measured."}, "notes": ["BoltzTraP2 interpolated the bands from 276 irreducible k-points. The sums over the Fermi surface are at 300 K, without spin–orbit coupling. The plasma frequency is Drude's, unscreened. All electrons are taken to have one mean free path λ, which isn't calculated. Correlations that make electrons heavier are left out.", "These are the figures of the magnetic order that is given, and can change much with that order.", "The remaining notes are on the crystal's structure and ground state.", "r²SCAN can give a metal moments that are too large, or that the real one lacks, and can choose the wrong order."], "values": {"plasma_frequency_eV": 3.05, "rms_fermi_velocity_1e5_m_per_s": 3.43, "resistivity_times_mean_free_path_1e-16_ohm_m2": 20.8, "lowest_plasma_frequency_eV": 2.74, "highest_plasma_frequency_eV": 3.19, "resistivity_times_mean_free_path_along_best_axis_1e-16_ohm_m2": 19.4, "resistivity_times_mean_free_path_along_worst_axis_1e-16_ohm_m2": 24.3}, "structure": {"cell": {"a": 4.943, "c": 3.912}, "sites": [["Y", "2e", 0, 0.5, 0.5], ["Mn", "1a", 0, 0, 0], ["Zn", "1c", 0.5, 0.5, 0], ["C", "1b", 0, 0, 0.5]], "relaxed_in": "r²SCAN", "starting_structure": "a calculated one from the Alexandria database"}, "ground_state": {"method": "r²SCAN", "program": "dft", "energy_above_hull_meV_per_atom": 0, "magnetic_order": "antiferromagnetic"}, "notes_on_the_results": {"notes": ["The plasma frequency is 3.19 eV in the ab plane and 2.74 along c, with a root mean square of 3.05. On their own k-mesh, these sums have 0.58 states per eV and atom at the Fermi level.", "The resistivity times λ is 19.4 × 10⁻¹⁶ Ω m² in the ab plane and 24.3 along c, with a harmonic mean of 20.8."]}, "run_times": {"this_property": ["r²SCAN single point with band energies, 5 runs (10 atoms, 490 k-points, spin-polarised): from 13 s (bands at 50 k-points) to 27 s (bands at 320 k-points) on 16 vCPUs (AMD EPYC), summing to 1.8 min.", "BoltzTraP2, band interpolation and Boltzmann transport, 3 runs (10 atoms, 10 bands): from 3 s (50 irreducible k-points) to 4 s (276 irreducible k-points) on 4 vCPUs (AMD EPYC), summing to 10 s.", "Together these used 29 vCPU-minutes."]}}